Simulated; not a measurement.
{"material": "amorphous Hf₆₇Nb₃₃ oxide", "nominal_atomic_percent": {"Hf": 21.17, "Nb": 10.43, "O": 68.4}, "how_its_cells_were_made": "The learned potential PET-MAD-S 1.6 cooled 6 melts of about 99 atoms (starting temperature 4400 to 4500 K) at 96 to 98 K/ps, with its pressure corrected to DFT's, to 45% of their starting temperature, and then to 300 K in a few ps. VASP, in r²SCAN+rVV10 without spin, then relaxed each glass's atoms and volume at 0 K. Springs kept the hot anions from pairing. So fast a quench leaves more disorder than a real glass has, and the composition may really crystallise or unmix.", "cells": 6, "density": {"method": "The volume that VASP's r²SCAN+rVV10 gave after the learned potential's quench.", "known_error": "It was 4% from the measured density (root mean square) in 45 oxide glasses and dense films.", "g_per_cm3": 7.6}, "thermal_conductivity": {"method": "Calculated by the harmonic theory of Allen and Feldman, in r²SCAN+rVV10 without spin, by our plane-wave PAW DFT code. That relaxed each cell's atoms again at its volume, to 0.003 eV/Å, and found its force constants by perturbation theory, at 500 eV and Γ. They were interpolated to 4×4×4 wavevectors, with the long-ranged forces of the Born charges. A mode's diffusivity sums its couplings to the others by the heat flux, and we gave that sum's delta function a Gaussian's standard deviation of 1.1 to 1.2 meV, which is four spacings of the lower half of the modes. The modes have Bose–Einstein statistics, and the structure is frozen at every temperature. Anharmonicity, the long free paths of sound waves, any electrons' heat and a film's interfaces are left out.", "known_error": "It usually reads low, and it failed its check on films. For about 55 bulk oxide glasses at room temperature, it gave a median 0.8 of the measured value, and 0.65 to 1.1 for eight in ten. About a quarter of those were measured as diffusivities, which we multiplied by our own heat capacities. For 19 oxide and nitride films the median was 0.8 too, but that range was 0.5 to 1.6, and it predicted the changes between one laboratory's films no better than assuming none. In–Zn and In–Ga–Zn oxides read 0.45 to 0.75, and no oxide of Hf or Zr could be checked. Other temperatures are nearly unchecked, and the cold values can be much lower still, as Si₃N₄'s was at 100 K.", "numerical_tests": "In tests on three to fourteen oxide cells each, other k-points, a higher cutoff or HSE06 moved the value at 300 K by under 2%. Twice the atoms moved Al₂O₃'s by 2%, and SiO₂'s by −1 ± 8%. VASP's force constants, with our own sum, agreed within 3% in two cells.", "cautions": ["Some of these results are doubtful; see the notes after them."], "at_300_k_w_per_m_k": 0.814, "its_standard_error_over_the_cells": 0.02, "by_cell_at_300_k_w_per_m_k": {"1": 0.776, "2": 0.787, "3": 0.774, "4": 0.891, "5": 0.874, "6": 0.784}, "thermal_diffusivity_at_300_k_mm2_per_s": 0.335, "by_temperature_w_per_m_k": {"100 K": 0.394, "150 K": 0.547, "200 K": 0.664, "250 K": 0.751, "300 K": 0.814, "400 K": 0.896, "500 K": 0.943, "600 K": 0.971}, "notes_on_the_results": {"cautions": ["In cell 2, some interpolated modes away from Γ are imaginary, and are left out."]}}, "minimum_thermal_conductivity": {"method": "Cahill and Pohl's formula, for comparison, with the speeds of sound from Voigt's averages of VASP's r²SCAN+rVV10 elastic constants. For those a learned potential proposed how the ions follow a strain.", "known_error": "For about 75 oxides and nitrides, the value at 300 K was a median 1.0 times the measured one, and 0.7 to 1.6 for eight in ten. Such cells' Young's moduli average about a fifth under the measured ones, so the speeds are probably a tenth low.", "longitudinal_and_transverse_speeds_km_per_s": [4.73, 2.48], "at_300_k_w_per_m_k": 0.89, "at_high_temperature_w_per_m_k": 0.98}, "thermodynamics": {"method": "Our harmonic sums over the same r²SCAN+rVV10 modes of our DFT code, at constant volume.", "known_error": "They weren't checked against measurements. They leave out anharmonicity, expansion, the glass transition and the configurational entropy.", "heat_capacity_j_per_g_k": {"100 K": 0.134, "150 K": 0.2, "200 K": 0.252, "250 K": 0.291, "300 K": 0.32, "400 K": 0.357, "500 K": 0.379, "600 K": 0.392}, "vibrational_entropy_at_300_k_j_per_k_and_mole_of_atoms": 19.9, "zero_point_energy_mev_per_atom": 69.4}, "vibrations": {"method": "Our sums over the same harmonic r²SCAN+rVV10 modes and Allen–Feldman diffusivities of our DFT code, with the cells pooled. A participation ratio is 1 where all atoms share a mode's energy equally.", "known_error": "They weren't checked against measurements. In four cells of various glasses, VASP's wavenumbers agreed within about 5 cm⁻¹ (root mean square). So small a cell describes the lowest band poorly, and overstates a localised mode's participation ratio.", "columns": ["per cent of the modes", "their mean diffusivity in mm²/s", "per cent of the conductivity at 300 K", "their mean participation ratio at Γ", "per cent of the infrared intensity at Γ, by the Born charges of every cell"], "by_wavenumber_per_cm": {"0 to 50": [1.8, 0.809, 5.9, 0.22, 0.1], "50 to 100": [7.7, 0.481, 14.5, 0.24, 0.6], "100 to 150": [9.5, 0.379, 14.0, 0.28, 1.5], "150 to 200": [9.1, 0.326, 11.1, 0.35, 3.3], "200 to 250": [8.4, 0.283, 8.6, 0.38, 6.1], "250 to 300": [7.5, 0.283, 7.4, 0.37, 9.2], "300 to 350": [7.2, 0.289, 6.8, 0.37, 10.4], "350 to 400": [6.9, 0.293, 6.2, 0.35, 9.7], "400 to 450": [6.7, 0.292, 5.6, 0.34, 10.8], "450 to 500": [6.5, 0.275, 4.7, 0.3, 9.8], "500 to 550": [5.5, 0.272, 3.6, 0.27, 8.5], "550 to 600": [5.3, 0.29, 3.4, 0.26, 8.4], "600 to 650": [4.5, 0.31, 2.8, 0.28, 7.6], "650 to 700": [3.2, 0.328, 1.9, 0.26, 4.0], "700 to 750": [2.8, 0.336, 1.5, 0.28, 2.3], "750 to 800": [2.6, 0.308, 1.1, 0.23, 2.8], "800 to 850": [2.5, 0.25, 0.8, 0.16, 2.2], "850 to 900": [1.4, 0.137, 0.2, 0.09, 1.3], "900 to 950": [0.9, 0.097, 0.1, 0.05, 1.0], "950 to 1000": [0.2, 0.122, 0.0, 0.04, 0.3]}}, "dielectric_response": {"method": "Perturbation theory in r²SCAN+rVV10 by our DFT code, on a shifted 2×2×2 mesh, with the ions' part from the harmonic modes at Γ. One soft mode can dominate that part in a cell, so these are medians over every cell.", "known_error": "These weren't themselves checked against measurements. In 356 oxide cells both constants were a median 2% above those of a method in VASP, whose static constant erred by about 25% against measured oxides. That one was 1.6 to 1.8 times too high for five of nine films with much La or Zr, and only 0.4 to 0.6 of the four highest measured constants, those of Nb₂O₅, SrTa₂O₆, LaLuO₃ and a bismuth borate.", "electronic_dielectric_constant": 4.52, "static_dielectric_constant": 20.9, "mean_born_charges_e": {"Hf": 5.2, "Nb": 5.8, "O": -2.49}}, "run_times": ["r²SCAN+rVV10 relaxation, perturbation theory with a field and Allen–Feldman sums in our DFT code, 6 runs (98 to 102 atoms): 731 to 877 s each on 16 vCPUs (AMD EPYC)."]}